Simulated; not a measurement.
{"formula": "C38H36", "space_group": "P-1", "property": "effective masses", "method": {"name": "r²SCAN+rVV10 without spin–orbit coupling or phonons, as the bare bands' conductivity masses, averaged over each edge's carriers at 300 K", "program": "The DFT code and BoltzTraP2 26.3.1"}, "notes": ["A carrier's mass is the harmonic mean over directions.", "The distance to the next band is the least at one k-point, among the states within 0.1 eV of the edge.", "A density-of-states mass gives the effective density of states at 300 K, and can lie under the conductivity mass where a band isn't parabolic.", "Values are capped at 50 mₑ. A heavier mass is only rough, and the interpolation's noise can make it far too light.", "Coordinates of k are in the reciprocal axes of the conventional cell."], "caution": "The crystal's structure or ground state is in some doubt; see the notes after the results.", "structure": {"cell": {"a": 6.138, "b": 7.636, "c": 15.049, "alpha": 93.8, "beta": 96.67, "gamma": 107.08}, "sites": [["C", "2i", 0.0016, 0.4523, 0.2549], ["C", "2i", 0.0158, 0.7904, 0.6159], ["C", "2i", 0.0832, 0.9361, 0.1501], ["C", "2i", 0.0903, 0.8318, 0.0721], ["C", "2i", 0.107, 0.1956, 0.3127], ["C", "2i", 0.1243, 0.5356, 0.6744], ["C", "2i", 0.1135, 0.3201, 0.2477], ["C", "2i", 0.1294, 0.6584, 0.6096], ["C", "2i", 0.2535, 0.3957, 0.6723], ["C", "2i", 0.2375, 0.0618, 0.31], ["C", "2i", 0.2517, 0.962, 0.2254], ["C", "2i", 0.2628, 0.7486, 0.0659], ["C", "2i", 0.2683, 0.6351, 0.9814], ["C", "2i", 0.3428, 0.0311, 0.3883], ["C", "2i", 0.398, 0.4014, 0.5966], ["C", "2i", 0.4282, 0.8812, 0.2186], ["C", "2i", 0.4325, 0.7765, 0.1404], ["C", "2i", 0.4405, 0.7404, 0.9235], ["C", "2i", 0.444, 0.0096, 0.4621], ["H", "2i", 0.0118, 0.5496, 0.2049], ["H", "2i", 0.0245, 0.8862, 0.5653], ["H", "2i", 0.042, 0.1871, 0.9853], ["H", "2i", 0.0566, 0.005, 0.8462], ["H", "2i", 0.1298, 0.2579, 0.6704], ["H", "2i", 0.0967, 0.5886, 0.942], ["H", "2i", 0.2119, 0.3152, 0.1926], ["H", "2i", 0.2249, 0.6533, 0.5538], ["H", "2i", 0.2912, 0.3666, 0.5309], ["H", "2i", 0.311, 0.511, 0.999], ["H", "2i", 0.3653, 0.4171, 0.737], ["H", "2i", 0.3965, 0.8609, 0.9019], ["H", "2i", 0.3859, 0.2108, 0.0391], ["H", "2i", 0.4421, 0.6535, 0.8631], ["H", "2i", 0.4295, 0.2849, 0.8634], ["H", "2i", 0.4379, 0.0975, 0.7245], ["H", "2i", 0.4961, 0.3037, 0.6035], ["H", "2i", 0.479, 0.4621, 0.4026]], "relaxed_in": "r²SCAN+rVV10", "starting_structure": "a measured one from the Crystallography Open Database"}, "values": {"electron_mass_mₑ": 7.4, "electron_masses_by_direction_mₑ": {"along a": 2.9, "at 4° from the normal to the ac plane": 22, "at 7° from c": "over 50"}, "electron_density_of_states_mass_mₑ": 6.0, "effective_density_of_conduction_states_at_300_K_per_cm3": 3.7e+20, "conduction_bottom_at": "zone-boundary point k = (0.5, 0, 0)", "distance_to_the_next_conduction_band_eV": 1.47, "hole_mass_mₑ": 4.5, "hole_masses_by_direction_mₑ": {"at 19° from a": 2.6, "at 20° from the normal to the ac plane": 6.0, "normal to the ab plane": 8.9}, "hole_density_of_states_mass_mₑ": 4.2, "effective_density_of_valence_states_at_300_K_per_cm3": 2.1e+20, "valence_top_at": "zone-boundary point k = (0, 0.5, −0.5)", "distance_to_the_next_valence_band_eV": 1.08}, "ground_state": {"method": "r²SCAN+rVV10", "program": "dft", "energy_above_hull_meV_per_atom": 170, "magnetic_order": "none"}, "notes_on_the_results": {"notes": ["Electrons, whose edge lies at the zone-boundary point k = (0.5, 0, 0): 2.91 mₑ along a, 21.8 at 4° from the normal to the ac plane and 57 at 7° from c, with a harmonic mean of 7.37. Their density-of-states mass, with all bands and valleys, is 6.04 mₑ. At the edge's own wavevector, the next band lies 1.60 eV higher. Among the states within 0.1 eV of the edge, that vertical distance falls to about 1.47 eV.", "The remaining notes are on the crystal's structure and ground state.", "In our tests on crystals of molecules, so narrow a gap in r²SCAN+rVV10 was typically 25 to 40% narrower than HSE06's, which may itself be too narrow."], "on_the_method": {"known_error": "We have no test on crystals of molecules or on bands as narrow as its electrons' and holes', whose masses depend strongly on the functional, and whose real carriers often hop as small polarons."}}, "run_times": {"this_property": ["r²SCAN+rVV10 single point with band energies, 5 runs (74 atoms, 18 k-points): from 12 s (bands at 51 k-points) to 60 s (bands at 320 k-points) on 16 vCPUs, summing to 2.6 min.", "BoltzTraP2, band interpolation and Boltzmann transport (74 atoms, 2 bands, 302 irreducible k-points): 2 s on 4 vCPUs (AMD EPYC).", "Together these used 42 vCPU-minutes."]}}